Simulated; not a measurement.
{"formula": "Gd2O3", "space_group": "Ia-3", "property": "the gap and the moments in a hybrid functional", "method": {"name": "a hybrid functional, starting from the crystal as relaxed in r²SCAN", "program": "dft", "settings": {"hybrid": "r2SCAN0"}, "run_in": "r²SCAN0", "as_run": ["The DFT code calculated the crystal as relaxed in r²SCAN, with no atom moved and in its magnetic order, in r²SCAN0, which has 25% exact exchange at every range, with the rest of exchange and correlation from r²SCAN."], "in_general": "Bands and any moments are made self-consistent in the hybrid from the ground state's magnetic order, with atoms held and without spin–orbit coupling. The less a crystal screens, the more exact exchange it needs. In our tests against 125 nonmagnetic solids' measured gaps, HSE06 was mostly nearer where PBE0 gave under 5 eV, which averaged 0.5 too wide. PBE0 was nearer above. Beyond 6.5 eV both fell short. The DFT code gives the levels and the moments, and our own scripts find the band edges among them."}, "notes": ["The DFT code calculated the crystal as relaxed in r²SCAN, with no atom moved and in its magnetic order, in r²SCAN0, which has 25% exact exchange at every range, with the rest of exchange and correlation from r²SCAN."], "structure": {"cell": {"a": 10.801}, "sites": [["Gd", "8a", 0, 0, 0], ["Gd", "24d", 0.2813, 0, 0.25], ["O", "48e", 0.0993, 0.1408, 0.6292]], "relaxed_in": "r²SCAN", "starting_structure": "a measured one from the Crystallography Open Database"}, "values": {"band_gap_by_r²SCAN0_in_eV": 6.17}, "notes_on_the_results": {"notes": ["Band gap (r²SCAN0): 6.17 eV, indirect, from H to Γ. Both edges belong to the spin of the positive moments. The least direct gap within one spin is 6.19 eV, at Γ. r²SCAN's own gap is 3.91 eV, and its least direct gap within one spin is 3.95 eV.", "Moments in r²SCAN0: Gd1 6.91 (6.86 before), Gd2 6.90 (6.85 before) μB, with a net moment of 0.00 μB per formula unit."]}, "run_times": {"this_calculation": ["r²SCAN0 single point with band energies (40 atoms, 2×2×2 k-mesh, bands at 1 k-point, spin-polarised): 76 s on 32 vCPUs (AMD EPYC)."]}}